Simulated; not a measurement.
{"formula": "VCoGe", "space_group": "Pnma", "property": "surface energy and work function", "of": {"face": "(0 0 1)", "terminations": ["Co, with Co at 0.70 Å beneath it as cut", "Ge, with V at 0.43 Å beneath it as cut"]}, "method": {"name": "r²SCAN on a slab", "program": "dft", "known_error": "In our r²SCAN tests on four faces of Fe and Ni, work functions were 0.25 to 1.0 eV too low, and Fe's mean surface energy matched measurement; other magnets' are untested."}, "notes": ["The surface stress is rough: in our test on one face of a metal, it went from 0.8 to 1.9 N/m with the mesh and the thickness.", "The moments are sizes, for each element's outermost atoms, however deep those lie. Each is within a sphere whose radius is about 0.4 of its atom's shortest bond, so a change in that bond at the face changes the value by that alone.", "The cut breaks 26.7 V–Co (2.63 to 2.91 Å), 17.8 Co–Ge (2.30 to 2.35 Å), 8.9 V–Ge (2.58 Å) and 8.9 V–V (3.19 to 3.22 Å) bonds per nm², for the two new faces together.", "The slab's two sides differ, so its energy and stress are their means, and any pair of numbers is in the order of the terminations.", "The slab is bare and stoichiometric. A learned potential (PET-OMat) chose its cut and starting positions, from which r²SCAN relaxed it, with its middle held. A reconstruction may have been missed, and no other thickness was tried.", "The remaining notes are on the crystal's structure and ground state.", "r²SCAN puts the magnetic metals Cr, Fe and Co too low in energy beside many of their compounds, so one that has been made can seem unstable, most of all where that element is among its competing phases.", "r²SCAN can give a metal moments that are too large, or that the real one lacks, and can choose the wrong order.", "r²SCAN's large moments on V made several metals' volumes over 5% too large in our tests."], "caution": "Some of these results are doubtful; see the notes after them.", "values": {"mean_surface_energy_J_per_m2": 2.26, "work_function_eV": [4.45, 4.42], "mean_tensile_surface_stress_averaged_over_directions_N_per_m": 1.3, "outer_atoms_move_out_from_slab_middle_A": [{"Co": {"least": -0.6, "greatest": -0.5}}, {"Ge": {"least": -0.15, "greatest": 0.11}}], "moment_within_spheres_of_topmost_atoms_μB": [{"Co": {"least": 1.34, "greatest": 1.73}, "V": 0.87}, {"Co": {"least": 0.53, "greatest": 1.06}, "V": {"least": 0.76, "greatest": 1.33}}], "their_moment_within_spheres_in_the_crystal_μB": [{"Co": 0.64, "V": 1.51}, {"Co": 0.64, "V": 1.51}]}, "structure": {"cell": {"a": 5.965, "b": 3.775, "c": 6.912}, "sites": [["V", "4c", 0.0232, 0.25, 0.1863], ["Co", "4c", 0.1481, 0.25, 0.5507], ["Ge", "4c", 0.264, 0.25, 0.8761]], "relaxed_in": "r²SCAN", "starting_structure": "a calculated one from the Materials Project", "slab": {"atoms": 96, "thickness_A": 13.8, "surface_cell": {"a": 7.55, "b": 11.93, "gamma": 90.6}}}, "ground_state": {"method": "r²SCAN", "program": "dft", "energy_above_hull_meV_per_atom": 97, "magnetic_order": "antiferromagnetic"}, "notes_on_the_results": {"notes": ["Relaxing forms new Co–Ge bonds of 2.31 Å in place of severed ones, and doubles the face's cell.", "It moves Co atoms by up to 1.7 Å, so the values are of a face that has rearranged, and may no longer end as it was cut.", "The slab was started in the crystal's magnetic order, and no other was tried, but the spins of some V atoms near a face turned over.", "The remaining notes are on the crystal's structure and ground state.", "The crystal lies 97 meV per atom above another structure of this formula, one from Alexandria in space group F-43m.", "In its magnetic order, a distortion strains the crystal by up to 0.5% and shifts atoms by up to 0.02 Å, which is averaged out in the structure that is given."]}, "run_times": {"this_property": ["The learned potential PET-OMat, first guess at the structure, which DFT may not use (24 atoms): 13 s on 4 vCPUs (AMD EPYC).", "The learned potential PET-OMat, screening and relaxations of candidate slabs, 3 runs (at most 96 atoms): from 2.7 min (1 face) to 4.4 min (11 faces) on 16 vCPUs (AMD EPYC), summing to 11 min.", "r²SCAN relaxation in a fixed cell, 3 runs (spin-polarised, cell with vacuum): from 5.3 min (48 atoms, 30 k-points, 8 steps) to 29 min (96 atoms, 20 k-points, 11 steps) on 16 vCPUs (AMD EPYC), summing to 51 min.", "r²SCAN single point, 6 runs (spin-polarised): from 99 s (24 atoms, 704 k-points) to 18 min (96 atoms, 40 k-points, cell with vacuum) on 16 vCPUs (AMD EPYC), summing to 34 min.", "Together these used 26 vCPU-hours.", "These runs were for 3 cuts of its faces together."]}}